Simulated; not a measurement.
{"formula": "K2TeI6", "space_group": "P2_1/c", "property": "relaxed structure and formation energy", "method": {"name": "r²SCAN+rVV10", "program": "our DFT code"}, "notes": ["A learned potential took the relaxation's first steps, and DFT finished it. No distortion of lower symmetry was looked for, except any that an order of spins or orbitals brings, so the crystal may be unstable against one.", "The values with spin–orbit coupling rest on a further run, with no atom moved. All the others leave it out. In our tests on six compounds, our DFT code and VASP differed by 0.01 eV per atom on average in the coupling's effect on the formation energy.", "The hull is built from a list of measured and predicted phases of these elements, in the same method. Most of those were relaxed by a learned potential and then loosely by DFT, which in a few left the potential's cell as it was.", "A label such as I1 counts that element's sites, in the structure's order.", "The formation energy is relative to bcc K, trigonal Te and solid I₂.", "The gap of a halide in r²SCAN+rVV10 is typically 25 to 35% too narrow, by our tests.", "With spin–orbit coupling a gap in r²SCAN+rVV10 is usually too narrow, so it needn't be nearer the real one than the gap without."], "caution": "Some of these results are doubtful; see the notes after them.", "structure": {"cell": {"a": 7.889, "b": 8.269, "c": 13.759, "beta": 124.45}, "sites": [["K", "4e", 0.2818, 0.0854, 0.7532], ["Te", "2a", 0, 0, 0], ["I", "4e", 0.1636, 0.0047, 0.2533], ["I", "4e", 0.2307, 0.6976, 0.0382], ["I", "4e", 0.3529, 0.1968, 0.0466]], "relaxed_in": "r²SCAN+rVV10", "before_relaxation": {"source": "a calculated one from the Materials Project", "space_group": "P2_1/c", "cell": {"a": 8.094, "b": 8.414, "c": 14.032, "beta": 125.02}, "sites": [["K", "4e", 0.2753, 0.0794, 0.7532], ["Te", "2a", 0, 0, 0], ["I", "4e", 0.1682, 0.0067, 0.2511], ["I", "4e", 0.2298, 0.7034, 0.0371], ["I", "4e", 0.3427, 0.1967, 0.0456]]}}, "values": {"formation_energy_eV_per_atom": -0.858, "energy_above_hull_meV_per_atom": 0, "cohesive_energy_eV_per_atom": 2.31, "band_gap_eV": 1.81, "gap_is_direct": false, "least_direct_gap_eV": 2.04, "density_g_per_cm3": 4.34, "volume_Å3_per_atom": 41.12, "magnetic_order": "none", "formation_energy_with_spin_orbit_eV_per_atom": -0.845, "band_gap_with_spin_orbit_eV": 1.57, "least_direct_gap_with_spin_orbit_eV": 1.63, "dimensions_of_bonding": 3, "is_polar": false, "nearest_neighbours_Å": {"Te–I": 2.95, "K–I": 3.52}, "neighbours": {"K": "8 I at 3.52 to 3.86 Å [1 more I at 4.49 Å]", "Te": "6 I (2 at 2.95 and 4 at 2.96 Å) [TeI₆ octahedron]", "I1": "1 Te at 2.95 Å and 2 K at 3.52 and 3.54 Å", "I2": "1 Te at 2.96 Å and 3 K (1 at 3.61, 1 at 3.71 and 1 at 3.86 Å)", "I3": "1 Te at 2.96 Å and 3 K (1 at 3.52, 1 at 3.67 and 1 at 3.86 Å)"}, "lowest_mixture_of_other_formulas": [{"formula": "TeI4", "space_group": "Pnma", "share_of_atoms": 0.556, "formation_energy_eV_per_atom": -0.13, "structure_is_from": "the Materials Project"}, {"formula": "KI", "space_group": "Fm-3m", "share_of_atoms": 0.444, "formation_energy_eV_per_atom": -1.693, "structure_is_from": "the Materials Project"}], "energy_above_that_mixture_meV_per_atom": -33}, "measured": ["Measured: optical gap 1.38 eV (optical)."], "notes_on_the_results": {"notes": ["Only estimates put some other structures of this formula higher, so one may still be lower. They rest partly on a stored DFT result in our DFT code's r²SCAN, shifted by a fit to the scale of our DFT code's r²SCAN+rVV10, and partly on a structure that a learned potential relaxed, and DFT didn't. The nearest are in space groups P4/mnc and Fm-3m, and are estimated to lie about 15 and 40 meV per atom higher.", "The relaxed crystal is itself among the listed phases, one from the Materials Project, and the Materials Project or the COD lists a sample in its space group.", "No moments survive from a start with parallel spins.", "The band gap is indirect, from Γ to the zone-boundary point k = (0.5, 0, 0). The least direct gap lies at Γ. Here k is in the reciprocal axes of the conventional cell.", "Its band edges weren't searched for again with spin–orbit coupling, so its gap with that may be too wide."], "on_the_method": {"known_error": "On compounds with a large volume per atom in our tests, it missed measured formation enthalpies by 0.06 eV per atom and volumes by 1.7% on average. Its competing phases and elements may have used any of our builds. Put on one zero, their energies agreed within 0.13 meV per atom in nine of ten, but about one magnetic run in fifty ended in another state."}}, "run_times": {"relaxation_and_ground_state": ["Our DFT code, r²SCAN+rVV10 single point (18 atoms, 18 k-points, spin-polarised): 18 s on 16 vCPUs (AMD EPYC).", "Our DFT code, r²SCAN+rVV10 single point (18 atoms, 8 k-points): 14 s on 4 vCPUs (AMD EPYC).", "Our DFT code, r²SCAN+rVV10 relaxation, 2 runs (18 atoms): 19 s (60 k-points, 2 steps) and 20 s (18 k-points, 6 steps) on 16 vCPUs (AMD EPYC).", "Our DFT code, r²SCAN+rVV10 single point with band energies, 5 runs (18 atoms, 18 k-points): from 9 s (bands at 10 k-points) to 23 s (bands at 56 k-points) on 16 vCPUs (AMD EPYC), summing to 80 s.", "Our DFT code, r²SCAN+rVV10+SOC single point with band energies (18 atoms, 8 k-points, bands at 11 k-points): 23 s on 16 vCPUs (AMD EPYC).", "Together these used 44 vCPU-minutes."]}}